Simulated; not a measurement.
{"formula": "K4Tb3HoS8", "space_group": "R-3m", "property": "effective masses", "method": {"name": "r²SCAN+rVV10 without spin–orbit coupling or phonons, as the bare bands' conductivity masses, averaged over each edge's carriers at 300 K", "program": "Our DFT code and BoltzTraP2 26.3.1", "known_error": "We have no test with 4f electrons in the core, and in our tests against HSE06 with spin–orbit coupling, r²SCAN's mean masses were 8% off for the electrons of 12 semiconductors and 13% off for the holes of nine, which were mostly too light."}, "notes": ["A carrier's mass is the harmonic mean over directions.", "The distance to the next band is the least at one k-point, among the states within 0.1 eV of the edge.", "Real 4f levels, which are left out, can lie within the gap, and then take the place of a band edge.", "Spin–orbit coupling splits a degenerate valence top, and can make the holes' density-of-states mass lighter.", "The calculated cell is nearly 4 copies of a smaller one. That folds the bands, so the next band can be the same one, brought from another wavevector.", "The remaining notes are on the crystal's structure and ground state.", "Tb and Ho are calculated as trivalent, with their 4f electrons held in the core, so those moments and levels are left out. Their PAW files are pslibrary's, regenerated with an added f projector that was set by agreement with VASP.", "The gap in r²SCAN+rVV10 is usually too narrow, but the 4f levels that are left out, above all Pr's and Tb's, can really lie inside a wide gap, and make the real one narrower still."], "structure": {"cell": {"a": 8.055, "c": 21.802}, "sites": [["K", "3a", 0, 0, 0], ["K", "9e", 0.5, 0, 0], ["Tb", "9d", 0.5, 0, 0.5], ["Ho", "3b", 0, 0, 0.5], ["S", "6c", 0, 0, 0.2351], ["S", "18h", 0.1656, 0.8344, 0.5681]], "relaxed_in": "r²SCAN+rVV10", "starting_structure": "a calculated one from the Alexandria database"}, "values": {"electron_mass_mₑ": 0.58, "electron_masses_by_direction_mₑ": {"in the ab plane": 0.52, "along c": 0.74}, "electron_density_of_states_mass_mₑ": 1.2, "effective_density_of_conduction_states_at_300_K_per_cm3": 3.2e+19, "distance_to_the_next_conduction_band_eV": 0.01, "hole_mass_mₑ": 0.84, "hole_masses_by_direction_mₑ": {"in the ab plane": 0.61, "along c": 3.6}, "hole_density_of_states_mass_mₑ": 1.7, "effective_density_of_valence_states_at_300_K_per_cm3": 5.4e+19, "distance_to_the_next_valence_band_eV": 0.0}, "ground_state": {"method": "r²SCAN+rVV10", "program": "our DFT code", "energy_above_hull_meV_per_atom": 0, "magnetic_order_without_4f_moments": "none"}, "notes_on_the_results": {"notes": ["Two bands meet at the valence top, to within 5 meV."]}, "run_times": {"this_property": ["Our DFT code, r²SCAN+rVV10 single point with band energies, 6 runs (16 atoms, 3×3×3 k-mesh): from 10 s (bands at 205 k-points) to 24 s (bands at 320 k-points) on 16 vCPUs, summing to 1.8 min.", "BoltzTraP2, band interpolation and Boltzmann transport (16 atoms, 7 bands, 526 irreducible k-points): 11 s on 4 vCPUs (Intel Xeon).", "Together these used 29 vCPU-minutes."]}}